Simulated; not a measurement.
{"formula": "RuRh2Pt", "space_group": "P4/mmm", "property": "relaxed structure and formation energy", "method": {"name": "r²SCAN", "program": "dft", "known_error": "On alloys and other crystals with few anions or none in our tests, it missed measured formation enthalpies by 0.05 eV per atom and volumes by 1.5% on average. Its competing phases and elements may have used any of our builds. Put on one zero, their energies agreed within 0.13 meV per atom in nine of ten, but about one magnetic run in fifty ended in another state."}, "notes": ["A learned potential took the relaxation's first steps, and DFT finished it. No distortion of lower symmetry was looked for, except any that an order of spins or orbitals brings, so the crystal may be unstable against one.", "The values with spin–orbit coupling rest on a further run, with no atom moved. All the others leave it out.", "The hull is built from a list of measured and predicted phases of these elements, in the same method. Most of those were relaxed by a learned potential and then loosely by DFT, which in a few left the potential's cell as it was.", "In our tests the cohesive energies of 22 transition metals missed by 0.4 eV per atom on average, and a compound carries its elements' errors in proportion.", "The states at the Fermi level are averaged over about 0.1 eV.", "The formation energy is relative to hcp Ru, fcc Rh and fcc Pt.", "Our list of phases has no other structure of this formula, so none was compared."], "values": {"formation_energy_eV_per_atom": -0.04, "energy_above_hull_meV_per_atom": 0, "cohesive_energy_eV_per_atom": 5.75, "band_gap_eV": 0.0, "states_at_fermi_level_per_eV_per_atom": 0.94, "unenhanced_sommerfeld_coefficient_mJ_per_K2_per_mol_of_atoms": 2.23, "density_g_per_cm3": 14.84, "volume_Å3_per_atom": 14.04, "magnetic_order": "none", "formation_energy_with_spin_orbit_eV_per_atom": -0.038, "band_gap_with_spin_orbit_eV": 0.0, "states_at_fermi_level_with_spin_orbit_per_eV_per_atom": 0.97, "dimensions_of_bonding": 3, "is_polar": false, "nearest_neighbours_Å": {"Ru–Rh": 2.65, "Pt–Pt": 2.7}, "neighbours": {"Ru": "8 Rh at 2.65 Å and 4 Ru at 2.70 Å [cuboctahedron]", "Rh": "4 Ru at 2.65 Å, 4 Rh at 2.70 Å and 4 Pt at 2.78 Å [cuboctahedron]", "Pt": "4 Pt at 2.70 Å and 8 Rh at 2.78 Å [cuboctahedron]"}, "shortest_distances_of_other_pairs_Å": {"Ru–Pt": 3.86}, "lowest_mixture_of_other_formulas": [{"formula": "Ru3Rh5Pt4", "space_group": "Pmm2", "share_of_atoms": 0.75, "formation_energy_eV_per_atom": -0.043, "structure_is_from": "our own calculations"}, {"formula": "RuRh8", "space_group": "I4/mmm", "share_of_atoms": 0.161, "formation_energy_eV_per_atom": -0.002, "structure_is_from": "Alexandria"}, {"formula": "RuRh", "space_group": "P-3m1", "share_of_atoms": 0.089, "formation_energy_eV_per_atom": -0.008, "structure_is_from": "Alexandria"}], "energy_above_that_mixture_meV_per_atom": -7}, "structure": {"cell": {"a": 2.698, "c": 7.717}, "sites": [["Ru", "1a", 0, 0, 0], ["Rh", "2h", 0.5, 0.5, 0.2382], ["Pt", "1b", 0, 0, 0.5]], "relaxed_in": "r²SCAN", "before_relaxation": {"source": "a calculated one from the Alexandria database", "space_group": "P4/mmm", "cell": {"a": 2.724, "c": 7.789}, "sites": [["Ru", "1a", 0, 0, 0], ["Rh", "2h", 0.5, 0.5, 0.2383], ["Pt", "1b", 0, 0, 0.5]]}}, "notes_on_the_results": {"notes": ["The relaxed crystal is itself among the listed phases, one from our own calculations.", "No lower state came from starting with parallel or opposed spins."]}, "run_times": {"relaxation_and_ground_state": ["The learned potential PET-MAD, first guess at the structure, which DFT may not use (4 atoms): 14 s on 4 vCPUs (AMD EPYC).", "r²SCAN single point, 18 runs: from 5 s (4 atoms, 588 k-points, light settings) to 16 s (8 atoms, 300 k-points, spin-polarised, light settings) on 4 vCPUs (AMD EPYC), summing to 2.7 min.", "r²SCAN relaxation (4 atoms, 726 k-points, 4 steps): 9 s on 4 vCPUs (AMD EPYC).", "r²SCAN relaxation (4 atoms, 3,468 k-points, 5 steps): 12 s on 16 vCPUs (AMD EPYC).", "r²SCAN single point with band energies (4 atoms, 768 k-points, bands at 333 k-points): 11 s on 4 vCPUs (AMD EPYC).", "r²SCAN single point with density of states (4 atoms, 3,200 k-points): 16 s on 4 vCPUs (AMD EPYC).", "r²SCAN+SOC single point with density of states (4 atoms, 3,200 k-points): 18 s on 16 vCPUs (AMD EPYC).", "Together these used 22 vCPU-minutes."]}}